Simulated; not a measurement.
{"material": "amorphous SiO₂/largely crystalline HfO₂ with an oxide layer of Ca", "family": "dipole layers between amorphous silica and largely crystalline hafnia", "design": {"dopant": "Ca", "codopant": null, "share": 50}, "added_cations_1e14_per_cm2": {"Ca": 7.26}, "method": "Learned potentials made this structure. NEP89 quenched the two films, and PET-MAD relaxed them, and then, with every mass set to 25 u, melted the middle of the stack at 5000 K, held it at 3200 K for 4.5 ps, cooled it to 1400 K in 9 ps and then to 100 K, and relaxed it. r²SCAN at 500 eV (PAW, Γ point, dipole correction) then relaxed it for up to 12 steps, towards 0.12 eV/Å. Atoms tagged 0 stayed where the potentials put them, and those tagged 2 moved as one body. The undoped stacks' and crystalline oxides' values were calculated beforehand in the DFT code, with the same PAW files. A threshold shift is the vacuum step of a blank, which is the same stack with a layer of HfO₂, less this stack's.", "check_against_measurements": "This method missed its check: for six elements, differences between mean shifts were 0.32 V off, where 0.25 was allowed and predicting no change gives 0.44. That supports a large change's direction, and not its size. The other quantities are unchecked. No measured shift was compared for Ca.", "limits": "There is no silicon channel, gate metal or fixed charge, and the layer was put at the interface by hand. The potentials have no explicit long-range electrostatics. PET-MAD's energies favour large dipoles more than r²SCAN's do, so it probably exaggerates differences between layers. The slab's free faces can set its gap. The melt's height is fixed by an assumed volume for each oxide, which the added thickness mostly repeats.", "note": "This is one small glass. Its step scatters from glass to glass by 0.6 to 1.2 V, depending on the layer, so only the mean of many is a prediction. A state's shares are as the DFT code divides it among the atoms, and another division would give other shares.", "zero_of_the_shifts": "The blank only adds HfO₂ to HfO₂, which should shift nothing, yet its vacuum step lies 0.26 ± 0.05 V from that of the stack with no layer, for an unknown cause. So the zero of these shifts is unsure by about that much, and those from the blank were mostly more negative than the measured ones.", "threshold_shift_of_all_cells_V": {"mean": -0.842, "standard_error": 0.079, "cells": 128, "mean_from_the_stack_with_no_layer": -0.578}, "r2SCAN": {"vacuum_step_hafnia_less_silica_eV": -0.641, "slab_gap_eV": 4.129, "highest_filled_state_shares": {"Si": 0.01, "O": 0.92, "Hf": 0.0, "Ca": 0.07}, "lowest_empty_state_shares": {"Si": 0.0, "O": 0.4, "Hf": 0.6, "Ca": 0.0}, "threshold_shift_V": -1.191, "largest_force_left_eV_per_angstrom": 0.073, "dopants": {"Ca": {"effective_coordination_number": 4.86, "oxygen_bond_angstrom": 2.353, "share_of_its_oxygens_on_Si": 0.63, "share_of_its_oxygens_on_Hf": 0.48}}, "Si_O_Si_bridges": 41, "oxygens_on_one_Si": 14, "O_O_bonds": 0}, "structure_from_the_learned_potentials": {"cell_angstrom": [10.5, 10.5, 29.0], "elements": "Si O O O O Si O Si O O O O O O O O Si O O O O Si Si O Si Si Si Si O O O O O O O O O Si O O O Si Si O O O Si O Si Si Si Si O O Si O O O O O O O Si Si O O Si Si O Si O O Hf O O O Hf O O Hf O Hf Hf Hf O O O Hf Hf Hf O O O O O O O O O O O Hf O Hf Hf O O O Hf Hf O Hf O Hf O O O O O Hf Hf O O O O O Hf O O O O Hf Hf O Hf O O O O O O O Hf Hf Ca Ca O Ca Ca Ca O O Ca Ca O O O O Ca O", "tags": "1111100110011010000000000111011101111111110010011001101101101011000000012121111111212112121212121221222211211111112122222122211122122111222212221111111111111111", "positions_angstrom": [[1.46, 9.707, 11.634], [5.586, 3.38, 11.133], [0.072, 7.811, 15.093], [1.521, 8.107, 11.43], [4.17, 0.031, 10.627], [8.188, 0.898, 7.004], [1.486, 5.811, 5.355], [4.277, 10.345, 12.253], [0.308, 5.77, 12.189], [5.612, 6.841, 7.351], [10.018, 4.666, 8.614], [8.129, 3.386, 10.24], [8.993, 4.074, 13.342], [2.063, 1.444, 7.975], [8.738, 9.229, 10.639], [3.98, 1.221, 6.026], [5.26, 0.381, 6.597], [0.76, 6.857, 7.67], [5.217, 0.581, 8.197], [10.128, 4.132, 6.108], [8.543, 2.496, 7.33], [6.962, 6.324, 8.15], [1.515, 7.2, 6.264], [6.756, 0.891, 6.192], [4.861, 9.972, 9.305], [1.624, 6.464, 11.446], [9.392, 2.366, 10.606], [8.972, 10.172, 11.983], [9.312, 0.175, 6.029], [8.901, 10.051, 16.431], [7.1, 5.308, 11.943], [2.942, 6.086, 12.247], [3.102, 7.544, 6.478], [0.072, 10.115, 12.338], [8.146, 9.803, 13.291], [2.326, 9.149, 16.095], [6.257, 9.361, 9.896], [10.492, 4.252, 12.685], [1.558, 10.421, 10.183], [10.252, 1.656, 9.405], [6.496, 5.406, 9.457], [5.146, 2.836, 12.649], [1.259, 4.335, 6.068], [4.125, 8.691, 8.612], [1.565, 5.854, 9.925], [7.865, 5.227, 7.284], [2.407, 1.551, 6.344], [7.462, 5.714, 14.627], [7.504, 4.688, 13.422], [0.943, 5.465, 8.491], [9.067, 4.085, 7.363], [7.757, 9.17, 9.342], [5.138, 1.176, 12.778], [0.387, 9.993, 7.894], [1.269, 7.887, 16.099], [2.642, 2.763, 16.087], [1.448, 0.438, 5.648], [8.683, 1.226, 11.518], [0.9, 3.818, 13.917], [7.754, 7.709, 8.583], [10.281, 1.574, 15.3], [8.077, 10.421, 8.349], [6.839, 4.317, 10.621], [9.977, 0.74, 16.618], [0.643, 8.482, 5.711], [5.111, 9.277, 6.272], [0.287, 9.986, 6.271], [4.492, 8.036, 7.156], [2.027, 2.975, 5.611], [0.948, 0.635, 8.895], [1.867, 4.512, 7.571], [0.005, 3.213, 11.433], [8.478, 9.658, 22.107], [8.804, 4.519, 17.975], [4.598, 9.651, 23.593], [5.988, 9.522, 19.487], [10.148, 0.911, 19.547], [6.087, 7.559, 17.827], [8.751, 6.185, 20.021], [2.205, 6.075, 18.242], [8.617, 7.752, 17.942], [4.853, 7.828, 19.553], [0.644, 0.896, 23.204], [2.297, 9.638, 18.259], [7.363, 0.909, 21.824], [0.714, 6.175, 19.626], [6.245, 4.508, 17.911], [5.895, 0.904, 23.217], [7.444, 6.11, 18.485], [3.235, 6.142, 22.113], [0.824, 9.641, 19.708], [1.789, 9.644, 23.631], [6.034, 6.112, 19.93], [4.598, 6.145, 23.594], [3.463, 6.105, 19.969], [1.79, 6.141, 23.632], [9.246, 1.669, 17.784], [7.043, 6.157, 23.645], [1.793, 2.642, 23.631], [4.668, 6.17, 14.737], [4.648, 4.401, 21.629], [0.646, 7.894, 23.208], [4.644, 0.899, 21.632], [0.645, 4.394, 23.207], [2.404, 2.763, 18.0], [3.476, 0.842, 18.075], [4.601, 2.653, 23.586], [7.444, 2.808, 16.098], [7.455, 2.72, 18.123], [10.034, 7.967, 19.451], [1.001, 4.376, 17.829], [4.966, 0.862, 19.478], [3.454, 7.871, 18.091], [10.188, 4.322, 19.471], [9.891, 0.908, 21.62], [3.534, 2.703, 19.914], [9.895, 7.902, 21.624], [4.648, 7.893, 21.635], [9.848, 9.657, 23.578], [5.894, 4.404, 23.219], [8.481, 6.157, 22.113], [0.86, 7.946, 17.765], [7.366, 7.905, 21.827], [7.044, 2.655, 23.639], [7.04, 9.655, 23.636], [6.527, 0.877, 17.957], [4.87, 4.368, 19.553], [3.525, 9.616, 19.99], [2.117, 0.894, 21.816], [9.849, 6.152, 23.586], [8.762, 2.665, 19.975], [8.479, 2.658, 22.108], [3.234, 9.645, 22.114], [8.771, 9.72, 19.769], [7.236, 9.401, 17.784], [6.016, 2.656, 19.651], [9.892, 4.406, 21.623], [2.121, 7.892, 21.823], [7.365, 4.41, 21.829], [2.117, 4.393, 21.818], [0.845, 2.538, 19.518], [9.851, 2.654, 23.58], [5.896, 7.901, 23.222], [3.233, 2.645, 22.109], [7.224, 0.765, 14.884], [8.458, 8.167, 14.911], [6.481, 9.333, 15.934], [1.926, 1.793, 14.298], [4.52, 8.058, 15.905], [9.649, 3.744, 15.796], [2.127, 6.479, 16.168], [0.803, 0.499, 17.573], [5.638, 4.392, 15.712], [4.996, 6.837, 12.66], [4.838, 9.015, 12.881], [3.817, 3.32, 13.346], [3.576, 4.493, 17.967], [6.443, 3.397, 13.581], [2.719, 5.097, 14.382], [2.62, 10.428, 12.6]]}, "structure_after_r2SCAN": {"cell_angstrom": [10.5, 10.5, 29.0], "elements": "Si O O O O Si O Si O O O O O O O O Si O O O O Si Si O Si Si Si Si O O O O O O O O O Si O O O Si Si O O O Si O Si Si Si Si O O Si O O O O O O O Si Si O O Si Si O Si O O Hf O O O Hf O O Hf O Hf Hf Hf O O O Hf Hf Hf O O O O O O O O O O O Hf O Hf Hf O O O Hf Hf O Hf O Hf O O O O O Hf Hf O O O O O Hf O O O O Hf Hf O Hf O O O O O O O Hf Hf Ca Ca O Ca Ca Ca O O Ca Ca O O O O Ca O", "tags": "1111100110011010000000000111011101111111110010011001101101101011000000012121111111212112121212121221222211211111112122222122211122122111222212221111111111111111", "positions_angstrom": [[1.441, 9.717, 11.604], [5.652, 3.255, 10.966], [0.198, 7.85, 14.686], [1.424, 8.13, 11.356], [4.175, 0.016, 10.626], [8.188, 0.898, 7.004], [1.486, 5.811, 5.355], [4.278, 10.292, 12.245], [0.157, 5.803, 12.028], [5.612, 6.841, 7.351], [10.018, 4.666, 8.614], [8.176, 3.427, 10.151], [8.893, 3.975, 13.094], [2.063, 1.444, 7.975], [8.788, 9.224, 10.578], [3.98, 1.221, 6.026], [5.26, 0.381, 6.597], [0.76, 6.857, 7.67], [5.217, 0.581, 8.197], [10.128, 4.132, 6.108], [8.543, 2.496, 7.33], [6.962, 6.324, 8.15], [1.515, 7.2, 6.264], [6.756, 0.891, 6.192], [4.861, 9.972, 9.305], [1.526, 6.496, 11.398], [9.398, 2.375, 10.541], [8.981, 10.199, 11.899], [9.312, 0.175, 6.029], [9.002, 10.034, 16.115], [7.016, 5.289, 11.876], [2.837, 6.126, 12.199], [3.102, 7.544, 6.478], [0.072, 10.206, 12.278], [8.121, 9.776, 13.153], [2.464, 9.146, 15.702], [6.262, 9.356, 9.888], [10.415, 4.278, 12.542], [1.595, 10.446, 10.168], [10.24, 1.645, 9.345], [6.468, 5.401, 9.423], [5.103, 2.768, 12.458], [1.259, 4.335, 6.068], [4.125, 8.691, 8.612], [1.587, 5.859, 9.895], [7.865, 5.227, 7.284], [2.407, 1.551, 6.344], [7.59, 5.615, 14.589], [7.436, 4.644, 13.35], [0.943, 5.465, 8.491], [9.067, 4.085, 7.363], [7.763, 9.169, 9.328], [5.166, 1.116, 12.753], [0.387, 9.993, 7.894], [1.394, 7.901, 15.695], [2.934, 2.808, 15.68], [1.448, 0.438, 5.648], [8.653, 1.241, 11.427], [0.826, 3.924, 13.794], [7.754, 7.709, 8.583], [10.364, 1.568, 14.932], [8.077, 10.421, 8.349], [6.85, 4.288, 10.549], [10.078, 0.724, 16.24], [0.643, 8.482, 5.711], [5.111, 9.277, 6.272], [0.287, 9.986, 6.271], [4.492, 8.036, 7.156], [2.027, 2.975, 5.611], [0.948, 0.635, 8.895], [1.867, 4.512, 7.571], [0.054, 3.193, 11.336], [8.61, 9.64, 21.703], [8.946, 4.487, 17.611], [4.729, 9.633, 23.19], [6.115, 9.492, 19.143], [10.294, 0.884, 19.15], [6.22, 7.519, 17.48], [8.892, 6.177, 19.62], [2.342, 6.068, 17.838], [8.76, 7.704, 17.522], [4.979, 7.794, 19.16], [0.775, 0.879, 22.8], [2.43, 9.626, 17.846], [7.495, 0.891, 21.42], [0.85, 6.164, 19.204], [6.399, 4.456, 17.61], [6.027, 0.886, 22.814], [7.576, 6.079, 18.106], [3.367, 6.124, 21.709], [0.958, 9.62, 19.305], [1.92, 9.626, 23.228], [6.173, 6.092, 19.567], [4.729, 6.128, 23.191], [3.592, 6.08, 19.562], [1.922, 6.124, 23.228], [9.382, 1.677, 17.4], [7.175, 6.14, 23.242], [1.924, 2.625, 23.227], [4.797, 6.025, 14.396], [4.779, 4.384, 21.226], [0.778, 7.877, 22.805], [4.776, 0.881, 21.228], [0.776, 4.377, 22.804], [2.566, 2.758, 17.602], [3.607, 0.829, 17.664], [4.732, 2.636, 23.183], [7.479, 2.763, 15.796], [7.574, 2.673, 17.808], [10.166, 7.945, 19.037], [1.166, 4.345, 17.432], [5.088, 0.821, 19.088], [3.58, 7.852, 17.692], [10.337, 4.297, 19.076], [10.022, 0.891, 21.216], [3.645, 2.71, 19.486], [10.027, 7.885, 21.221], [4.78, 7.876, 21.231], [9.98, 9.64, 23.174], [6.026, 4.386, 22.816], [8.613, 6.14, 21.709], [0.98, 7.947, 17.354], [7.498, 7.888, 21.424], [7.175, 2.638, 23.236], [7.172, 9.638, 23.233], [6.644, 0.84, 17.6], [5.008, 4.356, 19.179], [3.653, 9.607, 19.579], [2.249, 0.876, 21.412], [9.981, 6.135, 23.182], [8.904, 2.646, 19.587], [8.611, 2.641, 21.705], [3.365, 9.627, 21.711], [8.896, 9.705, 19.335], [7.364, 9.358, 17.468], [6.128, 2.611, 19.314], [10.024, 4.388, 21.22], [2.253, 7.875, 21.419], [7.497, 4.393, 21.425], [2.249, 4.376, 21.414], [0.986, 2.508, 19.112], [9.983, 2.636, 23.176], [6.028, 7.884, 22.818], [3.365, 2.628, 21.706], [7.16, 0.734, 14.671], [8.547, 8.113, 14.703], [6.562, 9.289, 15.647], [1.934, 1.844, 13.966], [4.645, 8.009, 15.476], [9.63, 3.72, 15.498], [2.247, 6.493, 15.78], [0.928, 0.483, 17.162], [5.507, 4.246, 15.585], [4.948, 6.771, 12.363], [4.816, 8.944, 12.86], [3.656, 3.218, 12.871], [3.757, 4.504, 17.536], [6.302, 3.404, 13.459], [2.792, 4.975, 14.176], [2.625, 10.382, 12.569]]}, "run_times": ["melt and quench of 2 cells with the learned potential PET-MAD, 64 runs (160 atoms): 2,224 to 5,007 s each on 4 vCPUs (AMD EPYC, Intel Xeon).", "r²SCAN relaxation, 128 runs (160 atoms): 94 to 841 s each on 16 vCPUs (AMD EPYC, Intel Xeon).", "HSE06 single point, 4 runs (160 atoms): 440 to 697 s each on 16 vCPUs (AMD EPYC, Intel Xeon)."]}